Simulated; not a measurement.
{"formula": "Zn(NO3)2", "space_group": "R3", "property": "relaxed structure and formation energy", "method": {"name": "r²SCAN+rVV10", "program": "dft", "known_error": "On layered crystals in our tests, it missed measured formation enthalpies by 0.08 eV per atom and volumes by 1.9% on average. Its competing phases and elements may have used any of our builds. Put on one zero, their energies agreed within 0.13 meV per atom in nine of ten, but about one magnetic run in fifty ended in another state."}, "notes": ["A learned potential took the relaxation's first steps, and DFT finished it. No distortion of lower symmetry was looked for, except any that an order of spins or orbitals brings, so the crystal may be unstable against one.", "The hull is built from a list of measured and predicted phases of these elements, in the same method. Most of those were relaxed by a learned potential and then loosely by DFT, which in a few left the potential's cell as it was.", "A label such as N1 counts that element's sites, in the structure's order.", "The formation energy is relative to hcp Zn, N₂ molecules and O₂ molecules.", "The gap of an oxide of Zn, Cd, In or tetravalent Sn in r²SCAN+rVV10 is often half the real one."], "caution": "Some of these results are doubtful; see the notes after them.", "values": {"formation_energy_eV_per_atom": -0.572, "energy_above_hull_meV_per_atom": 67, "cohesive_energy_eV_per_atom": 3.72, "band_gap_eV": 2.07, "gap_is_direct": false, "least_direct_gap_eV": 3.2, "density_g_per_cm3": 3.31, "volume_Å3_per_atom": 10.54, "magnetic_order": "none", "dimensions_of_bonding": 2, "is_polar": true, "nearest_neighbours_Å": {"N–O": 1.25, "Zn–O": 2.11}, "neighbours": {"Zn": "6 O (3 at 2.11 and 3 at 2.12 Å) [ZnO₆ octahedron, angles 85 to 103°]", "N1": "3 O at 1.25 Å", "N2": "3 O at 1.25 Å", "O1": "1 N at 1.25 Å and 1 Zn at 2.11 Å (N–O–Zn 120°)", "O2": "1 N at 1.25 Å and 1 Zn at 2.12 Å (N–O–Zn 120°)"}, "lowest_mixture_of_other_formulas": [{"formula": "N2O4", "space_group": "Im-3", "share_of_atoms": 0.667, "formation_energy_eV_per_atom": -0.233, "structure_is_from": "the Materials Project"}, {"formula": "ZnO", "space_group": "P6_3mc", "share_of_atoms": 0.222, "formation_energy_eV_per_atom": -1.665, "structure_is_from": "the Materials Project"}, {"formula": "O2", "space_group": "C2/m", "share_of_atoms": 0.111, "formation_energy_eV_per_atom": -0.068, "structure_is_from": "the Materials Project"}], "energy_above_that_mixture_meV_per_atom": -40}, "measured": ["Measured on Zn(NO3)2 (Pa-3): formation enthalpy -482 kJ/mol (298 K).", "Measured on Zn(NO3)2 (Pa-3): formation enthalpy -483.7 kJ/mol (298 K).", "Measured on Zn(NO3)2 (Pa-3): formation enthalpy -115.1 kcal/mol."], "structure": {"cell": {"a": 4.59, "c": 15.607}, "sites": [["Zn", "3a", 0, 0, 0], ["N", "3a", 0, 0, 0.251], ["N", "3a", 0, 0, 0.4169], ["O", "9b", 0.0621, 0.6703, 0.9181], ["O", "9b", 0.0622, 0.3916, 0.083]], "relaxed_in": "r²SCAN+rVV10", "before_relaxation": {"source": "a calculated one from the Alexandria database", "space_group": "R3", "cell": {"a": 4.711, "c": 16.9}, "sites": [["Zn", "3a", 0, 0, 0], ["N", "3a", 0, 0, 0.2558], ["N", "3a", 0, 0, 0.4122], ["O", "9b", 0.0681, 0.675, 0.9225], ["O", "9b", 0.0696, 0.3917, 0.0787]]}}, "notes_on_the_results": {"notes": ["Through its 6 O, Zn shares corners with 6 N. Through its 3 O, each N shares corners with 3 Zn.", "The strongest bonds, judged by their lengths, form layers, and the shortest contact between those is O–O at 2.95 Å.", "The crystal lies 67 meV per atom above another structure of this formula, one built by analogy with a form of CoN₂O₆, in space group R-3. That structure has a formation energy of −0.639 eV per atom and 11.0 Å³ per atom, and is listed with 36 atoms in its primitive cell. On its own mesh of k-points, that structure's gap is 3.8 eV in r²SCAN+rVV10.", "No moments survive from a start with parallel spins.", "The band gap is indirect, from a point near k = (0.67, −0.35, 0.38) to Γ. The least direct gap lies at a point near k = (0.12, 0.1, 1.19). Here k is in the reciprocal axes of the conventional cell."]}, "run_times": {"relaxation_and_ground_state": ["The learned potential PET-MAD, first guess at the structure, which DFT may not use (9 atoms): 14 s on 4 vCPUs (Intel Xeon).", "r²SCAN+rVV10 single point (9 atoms, 100 k-points, spin-polarised): 9 s on 4 vCPUs (Intel Xeon).", "r²SCAN+rVV10 relaxation (9 atoms, 100 k-points, 9 steps): 14 s on 4 vCPUs (Intel Xeon).", "r²SCAN+rVV10 relaxation (9 atoms, 448 k-points, 2 steps): 4 s on 16 vCPUs (AMD EPYC).", "r²SCAN+rVV10 single point with band energies, 2 runs (9 atoms, 100 k-points): 7 s (bands at 48 k-points) and 9 s (bands at 139 k-points) on 4 vCPUs (Intel Xeon).", "Together these used 4.6 vCPU-minutes."]}}